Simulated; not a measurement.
{"formula": "Sc12C5S", "space_group": "C2/m", "property": "orbital make-up of the electronic states", "method": {"name": "r²SCAN, with Löwdin's projections of the states", "program": "our DFT code", "known_error": "In our tests on 61 crystals, our DFT code and VASP agreed within 0.05 eV on a centre and 1 point on a share nine times in ten, but another choice of orbitals often changes a share by 10 to 60% of itself, and typically moves a centre by 0.1 eV, or by 0.3 for an early metal's d and 0.7 for a metal's p."}, "notes": ["Our DFT code projects the states on free atoms' orbitals, made orthogonal by Löwdin's method, and our own script averages over energy, so counts and shares are approximate.", "A shell's centre is the mean energy of the middle 80% of its filled states, over all its element's atoms, and its marks are the means around their 10% and 90% points. Its count includes its share of the bonds, so a formally empty shell has one too.", "Energies are from the Fermi level, and states are counted down to −17 eV. A shell may have gaps between its marks, so its centre is a mean and needn't be a level. Weight in a distant band can pull a mark far out, and the centre too.", "Densities of states are of both spins, and are converged to about 5%, except beside narrow peaks and in dips. Those at the Fermi level are averaged over about 0.1 eV, so beside a steep edge they take in its tail.", "The rest of the states lies in shells that aren't named, such as most elements' outer s, or in no orbital, as between the atoms. Most metals' empty p shells aren't projected on, so their neighbours' counts and shares take in part of that weight.", "The d shell of Sc is wide enough to take in part of the neighbours' states, so its weight in the filled states and at the Fermi level can be too high."], "caution": "The crystal's structure or ground state is in some doubt; see the notes after the results.", "values": {"filled_shells": {"Sc 3d": {"electrons_per_atom": 1.7, "centre_eV": -1.95, "lower_mark_eV": -6.6, "upper_mark_eV": -0.3}, "C 2p": {"electrons_per_atom": 3.5, "centre_eV": -2.44, "lower_mark_eV": -3.5, "upper_mark_eV": -1.4}, "S 3p": {"electrons_per_atom": 4.7, "centre_eV": -5.4, "lower_mark_eV": -5.7, "upper_mark_eV": -3.6}}, "states_at_the_fermi_level_per_eV_per_atom": 0.42, "mean_states_per_eV_per_atom_in_ranges_from_the_fermi_level": {"−1.5 to 0 eV": 0.51, "−0.3 to 0 eV": 0.4, "0 to 0.3 eV": 0.57, "0 to 1.5 eV": 0.74}, "shares_at_the_fermi_level_percent": {"Sc 3d": 86, "C 2p": 3, "the rest": 11}, "states_at_the_fermi_level_per_eV_per_atom_of_its_element": {"Sc 3d": 0.54, "C 2p": 0.045, "S 3p": 0.016}}, "structure": {"cell": {"a": 5.848, "b": 10.13, "c": 11.281, "beta": 99.97}, "sites": [["Sc", "4i", 0.0962, 0, 0.3808], ["Sc", "4i", 0.2957, 0, 0.8909], ["Sc", "8j", 0.1422, 0.318, 0.3808], ["Sc", "8j", 0.2026, 0.1673, 0.1094], ["C", "2a", 0, 0, 0], ["C", "4g", 0, 0.3335, 0], ["C", "4h", 0, 0.1667, 0.5], ["S", "2d", 0, 0.5, 0.5]], "relaxed_in": "r²SCAN", "starting_structure": "a calculated one from the Alexandria database"}, "ground_state": {"method": "r²SCAN", "program": "our DFT code", "energy_above_hull_meV_per_atom": 29, "magnetic_order": "ferrimagnetic", "kind_of_order_is_decided_in_this_method": false}, "notes_on_the_results": {"notes": ["Within 1.5 eV of the Fermi level the density of states, per eV and atom and averaged over about 0.1 eV, is highest (1.03) at +1.05 eV. Within 1.5 eV of the Fermi level it is lowest (0.22) at −1.45 eV.", "The remaining notes are on the crystal's structure and ground state.", "The magnetic order is undecided, since a rougher run with opposed spins, which are slight within the atomic spheres, ended near or below parallel spins and wasn't followed up. DFT often gives a metal weak moments that the real one lacks, so this one's may not be real."]}, "run_times": {"this_property": ["Our DFT code, r²SCAN single point with density of states (18 atoms, 196 k-points, 1,014-point k-mesh for the density of states, spin-polarised): 3.1 min on 16 vCPUs (AMD EPYC)."]}}